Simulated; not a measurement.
{"formula": "MnAuGa", "space_group": "P-6m2", "property": "magnetic ground state among collinear orders", "method": {"name": "r²SCAN", "program": "dft", "known_error": "On metals of V to Ni other than oxides and halides in our tests, it told rightly whether a magnet has a net moment or is an antiferromagnet in 82 of 96, made strong magnets' net moments 14% too large on average, and gave moments to 13 of 22 that have no magnetic order. Its competing phases and elements may have used any of our builds. Put on one zero, their energies agreed within 0.13 meV per atom in nine of ten, but about one magnetic run in fifty ended in another state."}, "notes": ["The moments are spins alone, and a site's is that within a sphere whose radius is about 0.4 of its atom's shortest bond.", "The values with spin–orbit coupling rest on a further run, with no atom moved and the spins started along c. All the others leave it out.", "Plain r²SCAN's moments in the antiferromagnetic metals that we tested were about right where the measured ones are large, but 1 to 2 μB too high where those are about 2 μB or less. Plain r²SCAN also gives moments, small or large, to many metals that have no magnetic order.", "r²SCAN's large moments on Mn made several metals' volumes over 5% too large in our tests."], "caution": "Some of these results are doubtful; see the notes after them.", "structure": {"cell": {"a": 4.372, "c": 2.993}, "sites": [["Mn", "1a", 0, 0, 0], ["Au", "1d", "1/3", "2/3", 0.5], ["Ga", "1f", "2/3", "1/3", 0.5]], "relaxed_in": "r²SCAN", "starting_structure": "a calculated one from the Alexandria database"}, "values": {"magnetic_order": "antiferromagnetic", "kind_of_order_is_decided_in_this_method": true, "net_moment_μB_per_formula_unit": 0.0, "site_moments_μB": {"Mn": [4.19, -4.19], "Au": [0.05, -0.05, 0.0], "Ga": [0.06, -0.06, 0.0]}, "with_spin_orbit": {"sizes_of_spin_moments_μB": {"Mn": 4.19}}, "without_it_on_the_same_k_points": {"sizes_of_spin_moments_μB": {"Mn": 4.19}}, "list_of_orders": [{"order": "the ground state's order (spins opposed in half of the Mn–Mn pairs at 2.98 Å and none at 4.37 Å)", "energy_meV_per_magnetic_atom": -10.8}, {"order": "spins opposed in none of the Mn–Mn pairs at 2.98 Å and 2/3 at 4.37 Å", "energy_meV_per_magnetic_atom": -6.7}, {"order": "parallel spins", "energy_meV_per_magnetic_atom": 0}, {"order": "spins opposed in half of the Mn–Mn pairs at 2.98 Å and 2/3 at 4.37 Å", "energy_meV_per_magnetic_atom": 39}, {"order": "spins opposed in all of the Mn–Mn pairs at 2.98 Å and none at 4.37 Å", "energy_meV_per_magnetic_atom": 54}]}, "ground_state": {"method": "r²SCAN", "program": "dft", "energy_above_hull_meV_per_atom": 41}, "notes_on_the_results": {"notes": ["By their coarse meshes of k-points, the list's energies can be several meV off.", "Spins are opposed in half of the Mn–Mn pairs at 2.99 Å. The spins form (001) layers 3.0 Å apart, two up and two down.", "This is the lowest state found from six collinear starts. The list's distances and energies, per Mn, are from rougher runs with fewer k-points, on the structure relaxed from parallel spins. With the two compared states relaxed and with the full k-points, this state lies 13.0 meV per Mn below parallel spins. The list leaves out further states, from +110 up."]}}